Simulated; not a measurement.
{"formula": "Ga14AlSn", "space_group": "P4/mmm", "property": "relaxed structure and formation energy", "method": {"name": "r²SCAN", "program": "dft", "known_error": "On alloys and other crystals with few anions or none in our tests, it missed measured formation enthalpies by 0.05 eV per atom and volumes by 1.5% on average. Its competing phases and elements may have used any of our builds. Put on one zero, their energies agreed within 0.13 meV per atom in nine of ten, but about one magnetic run in fifty ended in another state."}, "notes": ["DFT took every step of the relaxation. No distortion of lower symmetry was looked for, except any that an order of spins or orbitals brings, so the crystal may be unstable against one.", "The values with spin–orbit coupling rest on a further run, with no atom moved. All the others leave it out.", "The hull is built from a list of measured and predicted phases of these elements, in the same method. Most of those were relaxed by a learned potential and then loosely by DFT, which in a few left the potential's cell as it was.", "The states at the Fermi level are averaged over about 0.1 eV.", "A label such as Ga1 counts that element's sites, in the structure's order.", "The formation energy is relative to α-Ga, fcc Al and grey Sn.", "Our list of phases has no other structure of this formula, so none was compared.", "r²SCAN puts grey tin, the reference for Sn, about 0.1 eV per atom too far below white tin, the metal (against the real difference in Mehl et al., arXiv:2010.07168). So a metal's formation energy can be about 0.1 eV too high for each Sn atom, as our fit to measured intermetallics also finds, with a wide scatter. That changes its energy above the hull only where elemental Sn is a competing phase."], "values": {"formation_energy_eV_per_atom": 0.161, "energy_above_hull_meV_per_atom": 161, "cohesive_energy_eV_per_atom": 2.75, "band_gap_eV": 0.0, "states_at_fermi_level_per_eV_per_atom": 0.4, "unenhanced_sommerfeld_coefficient_mJ_per_K2_per_mol_of_atoms": 0.94, "density_g_per_cm3": 6.33, "volume_Å3_per_atom": 18.4, "magnetic_order": "none", "formation_energy_with_spin_orbit_eV_per_atom": 0.163, "band_gap_with_spin_orbit_eV": 0.0, "states_at_fermi_level_with_spin_orbit_per_eV_per_atom": 0.4, "dimensions_of_bonding": 3, "is_polar": false, "nearest_neighbours_Å": {"Ga–Ga": 2.81, "Ga–Al": 2.88, "Ga–Sn": 2.88}, "neighbours": {"Ga1 and Ga4": "12 Ga at 2.88 to 2.98 Å [cuboctahedron]", "Ga2": "12 Ga (4 at 2.88 and 8 at 3.01 Å) [cuboctahedron]", "Ga3": "2 Al at 2.88 Å, 2 Sn at 2.88 Å and 8 Ga at 3.05 Å [cuboctahedron]", "Ga5": "10 Ga at 2.81 to 3.05 Å, 1 Al at 3.02 Å and 1 Sn at 3.09 Å [cuboctahedron]", "Al": "12 Ga (4 at 2.88 and 8 at 3.02 Å) [cuboctahedron]", "Sn": "12 Ga (4 at 2.88 and 8 at 3.09 Å) [cuboctahedron]"}, "lowest_mixture_of_other_formulas": [{"formula": "Ga", "share_of_atoms": 0.875}, {"formula": "Al", "share_of_atoms": 0.062}, {"formula": "Sn", "share_of_atoms": 0.062}], "energy_above_that_mixture_meV_per_atom": 161}, "structure": {"cell": {"a": 5.752, "c": 8.899}, "sites": [["Ga", "1a", 0, 0, 0], ["Ga", "1c", 0.5, 0.5, 0], ["Ga", "2e", 0, 0.5, 0.5], ["Ga", "2f", 0, 0.5, 0], ["Ga", "8r", 0.2441, 0.2441, 0.2441], ["Al", "1b", 0, 0, 0.5], ["Sn", "1d", 0.5, 0.5, 0.5]], "relaxed_in": "r²SCAN", "before_relaxation": {"source": "a calculated one from the Alexandria database", "space_group": "P4/mmm", "cell": {"a": 5.732, "c": 9.359}, "sites": [["Ga", "1a", 0, 0, 0], ["Ga", "1c", 0.5, 0.5, 0], ["Ga", "2e", 0, 0.5, 0.5], ["Ga", "2f", 0, 0.5, 0], ["Ga", "8r", 0.2473, 0.2473, 0.2458], ["Al", "1b", 0, 0, 0.5], ["Sn", "1d", 0.5, 0.5, 0.5]]}}, "notes_on_the_results": {"notes": ["No moments survive from a start with parallel spins."]}, "run_times": {"relaxation_and_ground_state": ["The learned potential PET-MAD, first guess at the structure, which DFT may not use (16 atoms): 11 s on 4 vCPUs (Intel Xeon).", "r²SCAN single point, 6 runs (16 atoms): from 10 s (108 k-points, light settings) to 27 s (36 k-points, spin-polarised) on 4 vCPUs (Intel Xeon), summing to 1.9 min.", "r²SCAN relaxation, 6 runs (16 atoms): from 4 s (75 k-points, 3 steps) to 21 s (720 k-points, 5 steps) on 16 vCPUs, summing to 74 s.", "r²SCAN single point with band energies (16 atoms, 150 k-points, bands at 88 k-points): 7 s on 16 vCPUs (AMD EPYC).", "r²SCAN single point with density of states (16 atoms, 64 k-points, 512-point k-mesh for the density of states): 7 s on 16 vCPUs (AMD EPYC).", "r²SCAN+SOC single point with density of states (16 atoms, 64 k-points, 512-point k-mesh for the density of states): 18 s on 16 vCPUs (AMD EPYC).", "Together these used 37 vCPU-minutes."]}}